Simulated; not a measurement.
{"formula": "CrN", "space_group": "P6_3/mmc", "property": "relaxed structure and formation energy", "method": {"name": "r²SCAN", "program": "dft", "known_error": "On magnetic metals in our tests, it missed measured formation enthalpies by 0.08 eV per atom and volumes by 2% on average. Its competing phases and elements may have used any of our builds. Put on one zero, their energies agreed within 0.13 meV per atom in nine of ten, but about one magnetic run in fifty ended in another state."}, "notes": ["A learned potential took the relaxation's first steps, and DFT finished it. No distortion of lower symmetry was looked for, except any that an order of spins or orbitals brings, so the crystal may be unstable against one.", "The hull is built from a list of measured and predicted phases of these elements, in the same method. Most of those were relaxed by a learned potential and then loosely by DFT, which in a few left the potential's cell as it was.", "In our tests the cohesive energies of 22 transition metals missed by 0.4 eV per atom on average, and a compound carries its elements' errors in proportion.", "A label such as Cr1 counts that element's sites, in the structure's order.", "The formation energy is relative to antiferromagnetic bcc Cr and N₂ molecules.", "r²SCAN can give a metal moments that are too large, or that the real one lacks, and can choose the wrong order."], "caution": "Some of these results are doubtful; see the notes after them.", "structure": {"cell": {"a": 2.819, "c": 10.211}, "sites": [["Cr", "2a", 0, 0, 0], ["Cr", "2b", 0, 0, 0.25], ["N", "4f", "1/3", "2/3", 0.1231]], "relaxed_in": "r²SCAN", "before_relaxation": {"source": "a guess, made by putting other elements into another crystal's structure, and relaxing or resizing it with learned potentials", "space_group": "P6_3/mmc", "cell": {"a": 2.68, "c": 10.275}, "sites": [["Cr", "2a", 0, 0, 0], ["Cr", "2b", 0, 0, 0.25], ["N", "4f", "1/3", "2/3", 0.127]]}}, "values": {"formation_energy_eV_per_atom": -0.639, "energy_above_hull_meV_per_atom": 223, "cohesive_energy_eV_per_atom": 4.78, "band_gap_eV": 0.0, "states_at_fermi_level_per_eV_per_atom": 0.12, "unenhanced_sommerfeld_coefficient_mJ_per_K2_per_mol_of_atoms": 0.28, "density_g_per_cm3": 6.24, "volume_Å3_per_atom": 8.79, "magnetic_order": "antiferromagnetic", "kind_of_order_is_decided_in_this_method": true, "net_moment_μB_per_formula_unit": 0.0, "dimensions_of_bonding": 3, "is_polar": false, "nearest_neighbours_Å": {"Cr–N": 2.06}, "neighbours": {"Cr1": "6 N at 2.06 Å and 8 Cr (2 at 2.55 and 6 at 2.82 Å) [CrN₆ octahedron, angles 87 to 93°]", "Cr2": "6 N at 2.08 Å and 8 Cr (2 at 2.55 and 6 at 2.82 Å) [CrN₆ trigonal prism]", "N": "6 Cr (3 at 2.06 and 3 at 2.08 Å)"}, "lowest_mixture_of_other_formulas": [{"formula": "Cr3N4", "space_group": "Fd-3m", "share_of_atoms": 0.583, "formation_energy_eV_per_atom": -0.506, "structure_is_from": "the Materials Project"}, {"formula": "Cr3N2", "space_group": "I4/mmm", "share_of_atoms": 0.417, "formation_energy_eV_per_atom": -0.607, "structure_is_from": "the Materials Project"}], "energy_above_that_mixture_meV_per_atom": -91}, "measured": ["Measured on CrN (NaCl type, Fm-3m): cohesive energy 5.14 eV per atom.", "Measured on CrN (B1, Fm-3m): density 6.1 g/cm³ (X-ray density).", "Measured on CrN (fcc, Fm-3m): density 6.14 g/cm³.", "Measured on CrN (NaCl type, Fm-3m): density 6.1 g/cm³ (X-ray density, X-ray powder diffraction).", "Measured on CrN (Fm-3m): formation enthalpy -121 kJ/mol (298 K).", "Measured on CrN (Fm-3m): formation enthalpy -117.2 kJ/mol (298 K).", "Measured on CrN (Fm-3m): formation enthalpy -123.4 kJ/mol.", "Measured on CrN (Fm-3m): volume 8.92 Å³/atom (diffraction)."], "notes_on_the_results": {"notes": ["The states at the Fermi level are averaged over about 0.1 eV. Its bands overlap so little that this average may be what gives it most of them, so they and the Sommerfeld coefficient are only rough.", "Through its 6 N, each Cr shares faces with 2 Cr, edges with 6 Cr, and corners with 12 Cr (Cr–N–Cr 134°).", "The crystal lies 223 meV per atom above another structure of this formula, a measured one (COD 9016422) in space group Fm-3m. That structure has a formation energy of −0.862 eV per atom and 8.9 Å³ per atom, and is listed with 2 atoms in its primitive cell. On its own mesh of k-points, that structure's gap is 0.3 eV in r²SCAN (a full calculation may find another magnetic order, and a gap that differs by about 1 eV).", "In its magnetic order, a distortion strains the crystal by up to 2.6% and shifts atoms by up to 0.04 Å, which is averaged out in the structure that is given. Before that averaging, Cr2 has 6 N (2 at 2.06 and 4 at 2.09 Å).", "It has no gap, as the valence and conduction bands overlap, by at least 0.12 eV.", "Its bands, in r²SCAN, touch or overlap only slightly, and that functional can close a real gap."]}, "run_times": {"relaxation_and_ground_state": ["The learned potential PET-OMat, first guess at the structure, which DFT may not use (8 atoms): 7 s on 4 vCPUs (Intel Xeon).", "r²SCAN single point, 17 runs (8 atoms): from 5 s (900 k-points, light settings) to 20 s (1,620 k-points, spin-polarised) on 4 vCPUs (AMD EPYC), summing to 3.1 min.", "r²SCAN single point, 12 runs (16 atoms, spin-polarised): from 8 s to 22 s (both of those: 512 k-points, light settings) on 16 vCPUs (AMD EPYC), summing to 2.2 min.", "r²SCAN relaxation, 9 runs (spin-polarised): from 6 s (16 atoms, 264 k-points, 2 steps) to 35 s (16 atoms, 294 k-points, 8 steps) on 16 vCPUs (AMD EPYC), summing to 2.3 min.", "r²SCAN single point with band energies, 4 runs (16 atoms, 648 k-points, spin-polarised): from 9 s (bands at 11 k-points) to 31 s (bands at 432 k-points) on 16 vCPUs (AMD EPYC), summing to 96 s.", "Together these used 1.9 vCPU-hours."]}}